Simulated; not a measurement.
{"formula": "La5Pb3As", "space_group": "P6_3/mcm", "property": "electric field gradients and quadrupole couplings", "method": {"name": "r²SCAN", "program": "dft", "known_error": "In our tests on 74 crystals, 83 quadrupole couplings of various elements lay typically 10% from the measured ones, and within 25% four times in five, though small ones can be far off."}, "notes": ["The gradients are for atoms at rest. Vzz is the tensor's principal value of largest size. A coupling is the size of eQVzz/h, for the isotope's tabulated quadrupole moment Q (Stone, IAEA, INDC(NDS)-0833, 2021). A site's number counts its element's sites in the structure's order.", "Spin–orbit coupling is left out, which can move the gradients at and beside Pb. In our tests it moved some heavy elements' by next to nothing, and Bi's in Bi₂Se₃ by over half.", "We haven't compared a gradient at Pb with measurement, so the known error doesn't cover it."], "caution": "Some of these results are doubtful; see the notes after them.", "values": {"sites": {"La1": {"Vzz_1e21_V_per_m2": -0.07, "asymmetry": 0.0, "isotope": "139La", "quadrupole_coupling_size_MHz": 0.346, "highest_NQR_line_MHz": 0.074}, "La2": {"Vzz_1e21_V_per_m2": -9.03, "asymmetry": 0.3, "isotope": "139La", "quadrupole_coupling_size_MHz": 45.0, "highest_NQR_line_MHz": 9.55}, "Pb": {"Vzz_1e21_V_per_m2": 24.0, "asymmetry": 0.01}, "As": {"Vzz_1e21_V_per_m2": -2.46, "asymmetry": 0.0, "Vzz_axis": "along c", "isotope": "75As", "quadrupole_coupling_size_MHz": 18.5, "highest_NQR_line_MHz": 9.24}}}, "structure": {"cell": {"a": 9.68, "c": 7.417}, "sites": [["La", "4d", "1/3", "2/3", 0], ["La", "6g", 0.2415, 0, 0.25], ["Pb", "6g", 0.5988, 0, 0.25], ["As", "2b", 0, 0, 0]], "relaxed_in": "r²SCAN", "starting_structure": "a calculated one from the Materials Project"}, "ground_state": {"method": "r²SCAN", "program": "dft", "energy_above_hull_meV_per_atom": 16, "magnetic_order": "none"}, "notes_on_the_results": {"notes": ["By Löwdin's projections, As's p orbital along the axis of Vzz holds 1.27 electrons, and the two across it 1.28 each on average. These counts move charge from anions to cations, so they compare only between sites with like neighbours, and to about 0.03 electron. In our tests an imbalance of under 0.2 electron followed the gradient poorly.", "At La1, La2 and Pb, a coarser mesh of k-points may change the gradient by up to a quarter, or by 0.04 × 10²¹ V/m² where it is small.", "The remaining notes are on the crystal's structure and ground state.", "The ground state's bands, in r²SCAN, touch or overlap only slightly, and that functional can close a real gap.", "Spin–orbit coupling takes the ground state's density of states at the Fermi level from 0.15 to 0.18 per eV per atom."]}, "run_times": {"this_property": ["r²SCAN single point with electric field gradients, 2 runs (18 atoms): 13 s (175 k-points) and 22 s (441 k-points) on 16 vCPUs (AMD EPYC).", "r²SCAN single point (18 atoms, 175 k-points): 24 s on 16 vCPUs (AMD EPYC).", "Together these used 16 vCPU-minutes."]}}